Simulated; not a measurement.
{"formula": "BP", "space_group": "F-43m", "property": "thermal expansion", "method": {"name": "the quasi-harmonic approximation to first order (Grüneisen's relation), by finite displacements in r²SCAN", "program": "The DFT code for the forces and stresses, with our own scripts for the phonons and their sums", "known_error": "In our test of r²SCAN on 31 insulators without moments, mostly simple and all bonded in three dimensions, the mean coefficient near 300 K was typically 9% from the measured one, and nine in ten were within 20%."}, "notes": ["The phonons are frozen waves at 5 special wavevectors, in supercells of up to 8 atoms, with the crystal pulled and pushed by up to 0.8%.", "The modes and the stiffness are kept as at 0 K, so above 300 K a real crystal's coefficient usually rises further than these do.", "The full quasi-harmonic approximation, which lets the crystal soften as it swells, tends to overshoot in insulators. Here it takes each frequency as a straight line in the strain, which raised its value by 1 to 8% in our test on seven cubic crystals.", "In our test, a finer set of wavevectors typically moved the Grüneisen parameter of a group of modes by under 0.1, but by up to 0.4, and its mean frequency by up to 6%.", "Left out are defects, melting and other changes of phase, and any anharmonicity beyond the modes' shift with strain.", "A mean coefficient is over the directions, and at one temperature unless a range is named. The bulk moduli are Reuss's bound. Those at 0 and 300 K are the static lattice's at those temperatures' volumes, so they have only the softening that comes from swelling. The modes are grouped by frequency, and their Grüneisen parameters are weighted by heat capacity. Those, the thermal pressures and any compliances are at the volume of 0 K with zero-point motion, and the mean coefficient is the thermal pressure over three times the modulus there.", "The remaining notes are on the crystal's structure and ground state.", "The gap in r²SCAN is typically 20 to 30% too narrow, by our tests."], "values": {"mean_linear_expansion_at_300_K_1e-6_per_K": 3.1, "mean_linear_expansion_by_temperature_1e-6_per_K": {"100 K": 0.3, "200 K": 1.7, "300 K": 3.1, "400 K": 4.2, "500 K": 4.8, "700 K": 5.5, "1000 K": 5.9, "1300 K": 6.1}, "mean_linear_expansion_from_300_to_1000_K_1e-6_per_K": 5.1, "fully_quasi_harmonic_expansion_at_300_K_1e-6_per_K": 3.2, "mean_gruneisen_parameter_at_300_K": 0.76, "mean_frequency_by_third_of_the_modes_cm-1": {"lowest": 303, "middle": 570, "highest": 770}, "gruneisen_parameter_by_third_of_the_modes": {"lowest": 0.4, "middle": 1.0, "highest": 1.2}, "part_of_mean_expansion_by_third_of_the_modes_1e-6_per_K": {"lowest": 0.8, "middle": 1.3, "highest": 1.0}, "thermal_pressure_at_300_K_MPa_per_K": 1.6, "zero_point_swelling_percent_of_volume": 0.87, "volume_at_300_K_Å3_per_atom": 11.79, "density_at_300_K_g_per_cm3": 2.94, "static_bulk_modulus_GPa": 170, "bulk_modulus_at_0_K_GPa": 165, "bulk_modulus_at_300_K_GPa": 165, "heat_capacity_at_constant_pressure_at_300_K_J_per_K_mol_atoms": 14.6, "specific_heat_at_300_K_J_per_g_K": 0.7}, "measured": ["The measured bulk modulus is 173 GPa, at room temperature, from the elastic constants, on single crystals (Mahat et al., Physical Review Materials, 2021).", "The measured linear thermal expansion is 3.2 × 10⁻⁶/K, at room temperature, by x-ray and neutron diffraction, on a single crystal and a powder (Li et al., arXiv:1906.04101, 2019).", "Measured: bulk modulus 174 GPa (diamond-like).", "Measured: bulk modulus 174 GPa (zinc blende, powder, 300 K, XRD in diamond anvil cell).", "Measured: bulk modulus 172 GPa.", "Measured: density 2.9 g/cm³ (sphalerite, low-temperature form).", "Measured: density 2.9 g/cm³ (cubic, 298 K).", "Measured: density 2.97 g/cm³ (sphalerite, theoretical (X-ray) density).", "Measured: heat capacity 29.6 J/(mol K) (cubic).", "Measured: heat capacity 30.25 J/(mol K), or 15.12 J/(K·mol of atoms) (zincblende, 298.15 K).", "Measured: linear thermal expansion coefficient 3.6 10⁻⁶/K (300 K).", "Measured: linear thermal expansion coefficient 2.94 10⁻⁶/K (300 K, handbook value).", "Measured: linear thermal expansion coefficient 3 10⁻⁶/K (300 K).", "Measured: volume 11.77 Å³/atom (diffraction).", "Measured: volume 11.68 Å³/atom (diffraction)."], "structure": {"cell": {"a": 4.537}, "sites": [["B", "4a", 0, 0, 0], ["P", "4c", 0.25, 0.25, 0.25]], "relaxed_in": "r²SCAN", "starting_structure": "a measured one from the Crystallography Open Database"}, "ground_state": {"method": "r²SCAN", "program": "dft", "energy_above_hull_meV_per_atom": 0, "magnetic_order": "none"}, "notes_on_the_results": {"notes": ["The wavevectors were chosen by the learned potentials PET-OMAD and PET-MAD, which give 3.0 and 2.9 × 10⁻⁶/K for the mean coefficient, on structures that the potentials relaxed and DFT didn't. In our tests such a set typically missed a denser one's mean coefficient by 1%, and one time in ten by 4%.", "No mode at these wavevectors has a negative Grüneisen parameter.", "In DFT the crystal passes our test of stability at the wavevectors that give these numbers, near the volume that zero-point motion gives it. It is stable throughout the zone in the learned potentials PET-OMAD, PET-MAD and PET-OMat, on structures that the potentials relaxed and DFT didn't.", "A separate calculation of its harmonic spectrum, by frozen waves, found no imaginary mode at its own wavevectors."]}, "run_times": {"this_property": ["The learned potential PET-OMAD, relaxation, and quasi-harmonic phonons in supercells (2-atom unit cell): 21 s on 4 vCPUs (AMD EPYC).", "The learned potential PET-MAD, relaxation, and quasi-harmonic phonons in supercells (2-atom unit cell): 30 s on 4 vCPUs (AMD EPYC).", "The learned potential PET-OMat, relaxation, and quasi-harmonic phonons in supercells (2-atom unit cell): 24 s on 4 vCPUs (AMD EPYC).", "r²SCAN single point, 26 runs: from 1 s (2 atoms, 10×10×10 k-mesh) to 20 s (8 atoms, 294 k-points) on 4 vCPUs (Intel Xeon), summing to 5.3 min.", "Together these used 26 vCPU-minutes."]}}